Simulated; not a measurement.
{"formula": "LaZnSb", "space_group": "P3m1", "property": "electric field gradients and quadrupole couplings", "method": {"name": "r²SCAN+rVV10", "program": "dft", "known_error": "In our tests on 74 crystals, 83 quadrupole couplings of various elements lay typically 10% from the measured ones, and within 25% four times in five, though small ones can be far off."}, "notes": ["The gradients are for atoms at rest. Vzz is the tensor's principal value of largest size. A coupling is the size of eQVzz/h, for the isotope's tabulated quadrupole moment Q (Stone, IAEA, INDC(NDS)-0833, 2021).", "Spin–orbit coupling is left out, which can move the gradients at and beside Sb. In our tests it moved some heavy elements' by next to nothing, and Bi's in Bi₂Se₃ by over half."], "caution": "Some of these results are doubtful; see the notes after them.", "values": {"sites": {"La": {"Vzz_1e21_V_per_m2": 5.17, "asymmetry": 0.0, "isotope": "139La", "quadrupole_coupling_size_MHz": 25.8, "highest_NQR_line_MHz": 5.52}, "Zn": {"Vzz_1e21_V_per_m2": -1.54, "asymmetry": 0.0, "isotope": "67Zn", "quadrupole_coupling_size_MHz": 4.55, "highest_NQR_line_MHz": 1.37}, "Sb": {"Vzz_1e21_V_per_m2": -7.72, "asymmetry": 0.0, "Vzz_axis": "along c", "isotope": "121Sb", "quadrupole_coupling_size_MHz": 101, "highest_NQR_line_MHz": 30.4}}}, "structure": {"cell": {"a": 4.454, "c": 4.571}, "sites": [["La", "1a", 0, 0, 0], ["Zn", "1b", "1/3", "2/3", 0.3517], ["Sb", "1c", "2/3", "1/3", 0.5347]], "relaxed_in": "r²SCAN+rVV10", "starting_structure": "a calculated one from the Alexandria database"}, "ground_state": {"method": "r²SCAN+rVV10", "program": "dft", "energy_above_hull_meV_per_atom": 123, "magnetic_order": "none"}, "notes_on_the_results": {"notes": ["By Löwdin's projections, Sb's p orbital along the axis of Vzz holds 1.35 electrons, and the two across it 1.36 each on average. These counts move charge from anions to cations, so they compare only between sites with like neighbours, and to about 0.03 electron. In our tests an imbalance of under 0.2 electron followed the gradient poorly.", "At La and Zn, a coarser mesh of k-points may change the gradient by up to a quarter, or by 0.04 × 10²¹ V/m² where it is small.", "The remaining notes are on the crystal's structure and ground state.", "The ground state's bands, in r²SCAN+rVV10, touch or overlap only slightly, and that functional can close a real gap."]}, "run_times": {"this_property": ["r²SCAN+rVV10 single point with electric field gradients (3 atoms, 25×25×25 k-mesh): 16 s on 16 vCPUs (AMD EPYC).", "r²SCAN+rVV10 single point with electric field gradients (3 atoms, 4,860 k-points): 66 s on 4 vCPUs (Intel Xeon).", "r²SCAN+rVV10 single point (3 atoms, 15×15×15 k-mesh): 57 s on 4 vCPUs (Intel Xeon).", "Together these used 12 vCPU-minutes."]}}